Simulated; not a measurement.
{"formula": "Li2Nd2Ge3", "space_group": "Cmcm", "property": "surface energy and work function", "of": {"face": "(0 1 0)", "terminations": ["half a plane of Nd, with 2 Li at 0.61 Å beneath it as cut", "half a plane of Nd, with 2 Ge at 1.81 Å beneath it as cut"]}, "method": {"name": "r²SCAN on a slab", "program": "our DFT code", "known_error": "In our r²SCAN tests, work functions were 0.2 eV too low on average and up to 0.7 (37 faces of 16 crystals), and five elements' mean surface energies within 21% of measurement; compounds' are untested."}, "notes": ["The surface stress is rough: in our test on one face of a metal, it went from 0.8 to 1.9 N/m with the mesh and the thickness.", "The cut leaves half of one plane on each side, and a face that ends in a whole plane can have very different values.", "The cut breaks 13.0 Nd–Ge (3.13 to 3.18 Å), 9.7 Li–Nd (3.12 to 3.16 Å) and 6.5 Li–Ge (2.58 Å) bonds per nm², for the two new faces together.", "The slab's two sides differ, so its energy and stress are their means, and any pair of numbers is in the order of the terminations.", "The slab is bare and stoichiometric. A learned potential (PET-OMat) chose its cut and starting positions, from which r²SCAN relaxed it, with its middle held. A reconstruction may have been missed, and no other thickness was tried.", "The remaining notes are on the crystal's structure and ground state.", "Nd is calculated as trivalent, with its 4f electrons held in the core, so their moment and levels are left out. Its PAW file is pslibrary's, regenerated with an added f projector that was set by agreement with VASP."], "values": {"mean_surface_energy_J_per_m2": 1.09, "work_function_eV": [2.77, 2.14], "mean_tensile_surface_stress_averaged_over_directions_N_per_m": 0.8, "outer_atoms_move_out_from_slab_middle_A": [{"Nd": -0.34}, {"Nd": -0.3}]}, "structure": {"cell": {"a": 4.441, "b": 18.715, "c": 6.928}, "sites": [["Li", "8f", 0, 0.1907, 0.0615], ["Nd", "4c", 0, 0.3419, 0.25], ["Nd", "4c", 0, 0.5525, 0.25], ["Ge", "4c", 0, 0.7201, 0.25], ["Ge", "8f", 0, 0.0614, 0.5683]], "relaxed_in": "r²SCAN", "starting_structure": "a measured one from the Crystallography Open Database", "slab": {"atoms": 56, "thickness_A": 18.7, "surface_cell": {"a": 6.93, "b": 8.88, "gamma": 90.0}}}, "ground_state": {"method": "r²SCAN", "program": "our DFT code", "energy_above_hull_meV_per_atom": 0, "magnetic_order_without_4f_moments": "none"}, "notes_on_the_results": {"notes": ["Another cut of this face gives 1.22 J/m², as the mean of its two sides."]}, "run_times": {"this_property": ["The learned potential PET-OMat, first guess at the structure, which DFT may not use (14 atoms): 7 s on 4 vCPUs (AMD EPYC).", "The learned potential PET-OMat, screening and relaxations of candidate slabs, 4 runs (at most 112 atoms): from 52 s (1 face) to 4.2 min (14 faces) on 16 vCPUs, summing to 7.1 min.", "Our DFT code, r²SCAN relaxation in a fixed cell, 4 runs (cell with vacuum): from 1.9 min (28 atoms, 36 k-points, 7 steps) to 2.5 min (70 atoms, 12 k-points, 6 steps) on 16 vCPUs (Intel Xeon), summing to 9.3 min.", "Our DFT code, r²SCAN single point, 8 runs: from 40 s (14 atoms, 780 k-points) to 4.1 min (56 atoms, 56 k-points, cell with vacuum) on 16 vCPUs (Intel Xeon), summing to 13 min.", "Together these used 7.9 vCPU-hours.", "These runs were for 4 cuts of its faces together."]}}